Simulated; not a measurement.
{"formula": "Ba2Mg6Au3", "space_group": "P-62m", "property": "plasma frequency and Fermi velocity", "method": {"name": "r²SCAN", "program": "The DFT code and BoltzTraP2 26.3.1", "known_error": "In our tests on 28 metals, its plasma frequencies missed the measured ones by 13% in the median and were mostly too high, most of all in the magnets Fe and FeSn, at 1.7 and 2.6 times the measured."}, "notes": ["BoltzTraP2 interpolated the bands from 405 irreducible k-points. The sums over the Fermi surface are at 300 K, without spin–orbit coupling. The plasma frequency is Drude's, unscreened. All electrons are taken to have one mean free path λ, which isn't calculated. Correlations that make electrons heavier are left out."], "structure": {"cell": {"a": 8.658, "c": 4.515}, "sites": [["Ba", "2c", "1/3", "2/3", 0], ["Mg", "3f", 0.2018, 0, 0], ["Mg", "3g", 0.7098, 0, 0.5], ["Au", "3g", 0.3772, 0, 0.5]], "relaxed_in": "r²SCAN", "starting_structure": "a calculated one from the Alexandria database"}, "values": {"plasma_frequency_eV": 3.77, "rms_fermi_velocity_1e5_m_per_s": 5.19, "resistivity_times_mean_free_path_1e-16_ohm_m2": 19.5, "lowest_plasma_frequency_eV": 3.32, "highest_plasma_frequency_eV": 4.53, "resistivity_times_mean_free_path_along_best_axis_1e-16_ohm_m2": 13.8, "resistivity_times_mean_free_path_along_worst_axis_1e-16_ohm_m2": 24.5}, "ground_state": {"method": "r²SCAN", "program": "dft", "energy_above_hull_meV_per_atom": 94, "magnetic_order": "none"}, "notes_on_the_results": {"notes": ["The plasma frequency is 3.32 eV in the ab plane and 4.53 along c, with a root mean square of 3.77. On their own k-mesh, these sums have 0.54 states per eV and atom at the Fermi level.", "The resistivity times λ is 24.5 × 10⁻¹⁶ Ω m² in the ab plane and 13.8 along c, with a harmonic mean of 19.5."]}, "run_times": {"this_property": ["r²SCAN single point with band energies (11 atoms, 225 k-points, bands at 42 k-points): 67 s on 4 vCPUs (Intel Xeon).", "r²SCAN single point with band energies, 6 runs (11 atoms, 225 k-points): from 15 s (bands at 176 k-points) to 40 s (bands at 320 k-points) on 16 vCPUs, summing to 2.3 min.", "BoltzTraP2, band interpolation and Boltzmann transport, 4 runs (11 atoms, 8 bands): from 4 s (42 irreducible k-points) to 7 s (405 irreducible k-points) on 4 vCPUs (Intel Xeon), summing to 21 s.", "Together these used 43 vCPU-minutes."]}}